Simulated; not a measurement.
{"material": "amorphous Hf₇₄Si₂₆ oxide", "nominal_atomic_percent": {"Hf": 24.67, "O": 66.67, "Si": 8.67}, "how_its_cells_were_made": "The learned potential PET-MAD-S 1.6 cooled 6 melts of about 102 atoms (starting temperature 4300 to 4400 K) at 94 to 98 K/ps, with its pressure corrected to DFT's, to 45% of their starting temperature, and then to 300 K in a few ps. VASP, in r²SCAN+rVV10 without spin, then relaxed each glass's atoms and volume at 0 K. Springs kept the hot anions from pairing. So fast a quench leaves more disorder than a real glass has, and the composition may really crystallise or unmix.", "cell": "Number 2 of 6. One cell's values scatter about the glass's.", "atoms_in_the_cell": {"Hf": 25, "O": 68, "Si": 9}, "structure": {"method": "A learned potential's quench, last relaxed in r²SCAN+rVV10 by our DFT code.", "cubic_cell_side_angstrom": 11.054, "positions_angstrom": {"Hf": [[10.79, 5.49, 4.0], [9.98, 6.37, 8.99], [9.71, 3.68, 0.93], [0.06, 6.83, 0.96], [3.31, 0.34, 3.69], [0.41, 7.51, 6.24], [2.68, 9.5, 1.13], [10.17, 9.6, 0.33], [6.65, 6.03, 9.53], [7.06, 1.01, 10.75], [3.54, 9.81, 7.01], [6.36, 1.11, 7.49], [8.96, 0.88, 2.28], [10.93, 9.39, 3.47], [5.95, 9.69, 4.92], [5.34, 4.98, 5.99], [1.42, 4.22, 10.4], [6.9, 8.02, 7.27], [4.32, 3.36, 0.81], [8.19, 3.24, 5.42], [2.99, 7.6, 4.33], [9.24, 10.77, 5.89], [6.0, 2.23, 3.3], [1.17, 1.65, 1.47], [0.25, 4.09, 6.81]], "O": [[1.36, 10.67, 7.59], [6.97, 3.46, 7.22], [4.21, 6.18, 4.9], [5.41, 0.5, 4.17], [5.11, 11.01, 6.54], [4.86, 2.07, 8.25], [10.09, 3.9, 4.98], [6.48, 10.78, 9.05], [10.5, 5.27, 10.76], [6.15, 6.14, 7.44], [2.23, 0.26, 0.58], [5.88, 10.0, 0.2], [2.98, 7.26, 2.32], [3.76, 8.07, 0.1], [6.73, 6.36, 3.01], [5.88, 3.24, 4.97], [6.97, 6.0, 0.4], [7.02, 7.73, 5.19], [0.15, 5.14, 2.14], [8.56, 10.75, 0.5], [10.79, 10.89, 1.86], [8.55, 4.82, 2.09], [10.38, 2.36, 2.26], [10.19, 6.1, 7.0], [11.02, 0.63, 5.51], [7.45, 5.18, 5.22], [10.07, 8.26, 2.09], [9.46, 3.3, 7.36], [7.47, 9.82, 6.4], [4.01, 9.86, 8.99], [0.13, 10.35, 9.92], [6.48, 9.3, 2.96], [4.19, 2.12, 2.48], [8.23, 7.2, 8.6], [7.79, 1.99, 9.06], [5.52, 4.41, 9.49], [6.72, 0.63, 1.9], [1.89, 6.12, 0.16], [0.7, 4.87, 8.59], [4.28, 10.38, 2.1], [6.07, 3.93, 1.97], [1.92, 9.76, 3.13], [3.99, 9.34, 4.59], [1.79, 1.47, 3.3], [5.09, 8.58, 6.73], [8.36, 4.73, 9.26], [4.28, 5.41, 0.77], [8.32, 2.32, 0.66], [0.82, 7.45, 4.08], [1.01, 8.59, 0.69], [8.05, 2.23, 3.64], [9.25, 6.69, 4.16], [5.41, 1.97, 10.98], [0.17, 8.27, 8.17], [6.03, 8.13, 9.3], [9.77, 10.46, 7.78], [2.67, 0.34, 5.7], [3.2, 3.52, 9.75], [10.42, 9.02, 5.47], [7.97, 1.32, 6.15], [2.29, 3.32, 1.06], [2.31, 8.21, 6.27], [9.15, 10.58, 3.81], [0.17, 2.74, 10.86], [9.95, 7.71, 10.57], [1.11, 5.47, 5.55], [4.01, 4.33, 7.27], [1.29, 2.37, 6.93]], "Si": [[8.16, 3.4, 8.34], [5.45, 9.6, 9.68], [3.33, 6.68, 0.82], [4.4, 3.56, 8.64], [0.09, 9.92, 8.39], [7.66, 6.52, 4.33], [7.02, 5.28, 1.83], [5.87, 10.25, 1.85], [1.27, 0.85, 6.4]]}}, "density": {"method": "The volume that VASP's r²SCAN+rVV10 gave after the learned potential's quench.", "known_error": "It was 4% from the measured density (root mean square) in 45 oxide glasses and dense films.", "g_per_cm3": 7.13}, "thermal_conductivity": {"method": "Calculated by the harmonic theory of Allen and Feldman, in r²SCAN+rVV10 without spin, by our plane-wave PAW DFT code. That relaxed the cell's atoms again at its volume, to 0.003 eV/Å, and found its force constants by perturbation theory, at 500 eV and Γ. They were interpolated to 4×4×4 wavevectors, with the long-ranged forces of the Born charges. A mode's diffusivity sums its couplings to the others by the heat flux, and we gave that sum's delta function a Gaussian's standard deviation of 1.2 meV, which is four spacings of the lower half of the modes. The modes have Bose–Einstein statistics, and the structure is frozen at every temperature. Anharmonicity, the long free paths of sound waves, any electrons' heat and a film's interfaces are left out.", "known_error": "It usually reads low, and it failed its check on films. For about 55 bulk oxide glasses at room temperature, it gave a median 0.8 of the measured value, and 0.65 to 1.1 for eight in ten. About a quarter of those were measured as diffusivities, which we multiplied by our own heat capacities. For 19 oxide and nitride films the median was 0.8 too, but that range was 0.5 to 1.6, and it predicted the changes between one laboratory's films no better than assuming none. In–Zn and In–Ga–Zn oxides read 0.45 to 0.75, and no oxide of Hf or Zr could be checked. Other temperatures are nearly unchecked, and the cold values can be much lower still, as Si₃N₄'s was at 100 K.", "at_300_k_w_per_m_k": 0.661, "along_x_y_and_z_at_300_k_w_per_m_k": [0.601, 0.707, 0.675], "by_temperature_w_per_m_k": {"100 K": 0.332, "150 K": 0.45, "200 K": 0.541, "250 K": 0.609, "300 K": 0.661, "400 K": 0.729, "500 K": 0.769, "600 K": 0.795}}, "dielectric_response": {"method": "Perturbation theory in r²SCAN+rVV10 by our DFT code, on a shifted 2×2×2 mesh, with the ions' part from the harmonic modes at Γ. One soft mode can dominate that part in a cell.", "known_error": "These weren't themselves checked against measurements. In 356 oxide cells both constants were a median 2% above those of a method in VASP, whose static constant erred by about 25% against measured oxides. That one was 1.6 to 1.8 times too high for five of nine films with much La or Zr, and only 0.4 to 0.6 of the four highest measured constants, those of Nb₂O₅, SrTa₂O₆, LaLuO₃ and a bismuth borate.", "electronic_dielectric_constant": 3.58, "static_dielectric_constant": 12.4, "mean_born_charges_e": {"Hf": 4.76, "O": -2.23, "Si": 3.63}}, "run_times": ["r²SCAN+rVV10 relaxation, perturbation theory with a field and Allen–Feldman sums in our DFT code (102 atoms): 757 s on 16 vCPUs (AMD EPYC)."]}